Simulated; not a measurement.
{"formula": "Ti4O3F9", "space_group": "C2", "property": "relaxed structure and formation energy", "method": {"name": "r²SCAN+U (U = 1.4 eV on Ti)", "program": "dft", "known_error": "On oxides and halides with a U in our tests, it missed measured formation enthalpies by 0.03 eV per atom and volumes by 1% on average. Its competing phases and elements may have used any of our builds. Put on one zero, their energies agreed within 0.13 meV per atom in nine of ten, but about one magnetic run in fifty ended in another state."}, "notes": ["A learned potential took the relaxation's first steps, and DFT finished it. No distortion of lower symmetry was looked for, except any that an order of spins or orbitals brings, so the crystal may be unstable against one.", "The hull is built from a list of measured and predicted phases of these elements, in the same method. Most of those were relaxed by a learned potential and then loosely by DFT, which in a few left the potential's cell as it was.", "The energies of the metals with a U, and of O₂, F₂ and Cl₂, each have a shift that is fitted to measured formation enthalpies.", "In our tests on fluorides of Cr and Co, the method favoured the metal's higher valence by about 0.2 eV per metal atom, which bears on the energy above the hull.", "A label such as Ti1 counts that element's sites, in the structure's order.", "The formation energy is relative to Ti's fitted energy, O₂'s fitted energy and F₂'s fitted energy.", "Our list of phases has no other structure of this formula, so none was compared.", "In our tests on five chlorides and bromides, the gap in r²SCAN with a U was up to 1.5 eV too narrow. We have tested no fluoride, whose gap may be several eV too narrow.", "r²SCAN+U can choose the wrong magnetic order, or give one to a crystal that really has none.", "A U can give moments to a compound with one d electron that really has none, as it does the metal SrVO₃, and VO₂, whose ions really pair."], "caution": "Some of these results are doubtful; see the notes after them.", "values": {"formation_energy_eV_per_atom": -3.549, "energy_above_hull_meV_per_atom": 16, "band_gap_eV": 0.3, "gap_is_direct": false, "least_direct_gap_eV": 0.36, "density_g_per_cm3": 3.13, "volume_Å3_per_atom": 13.61, "magnetic_order": "ferromagnetic", "kind_of_order_is_decided_in_this_method": false, "net_moment_μB_per_formula_unit": 1.0, "dimensions_of_bonding": 3, "is_polar": true, "nearest_neighbours_Å": {"Ti–O": 1.71, "Ti–F": 1.89}, "neighbours": {"Ti1": "2 O at 1.79 and 1.90 Å and 4 F at 1.94 to 2.10 Å [TiO₂F₄ octahedron, uneven bonds, angles 83 to 98°]", "Ti2": "1 O at 1.71 Å and 5 F (2 at 1.89, 2 at 1.96 and 1 at 2.14 Å) [TiOF₅ octahedron, uneven bonds, angles 82 to 98°]", "O1 and O2": "2 Ti at 1.71 to 1.90 Å (154 to 163° apart)", "F1, F2, F3 and F5": "2 Ti at 1.89 to 2.10 Å (153 to 174° apart)", "F4": "2 Ti at 1.89 and 2.14 Å (152° apart)"}, "shortest_distances_of_other_pairs_Å": {"Ti–Ti": 3.49}, "lowest_mixture_of_other_formulas": [{"formula": "TiOF2", "space_group": "P3_121", "share_of_atoms": 0.75, "formation_energy_eV_per_atom": -3.525, "structure_is_from": "our own calculations"}, {"formula": "TiF3", "space_group": "C2/c", "share_of_atoms": 0.25, "formation_energy_eV_per_atom": -3.682, "structure_is_from": "the Materials Project"}], "energy_above_that_mixture_meV_per_atom": 16}, "structure": {"cell": {"a": 9.182, "b": 5.339, "c": 9.423, "beta": 109.46}, "sites": [["Ti", "4c", 0.1097, 0, 0.8804], ["Ti", "4c", 0.1213, 0.4674, 0.3635], ["O", "2a", 0, 0.924, 0], ["O", "4c", 0.0361, 0.2154, 0.2555], ["F", "2b", 0, 0.4487, 0.5], ["F", "4c", 0.0364, 0.7085, 0.7472], ["F", "4c", 0.2868, 0.7823, 0.998], ["F", "4c", 0.2163, 0.794, 0.4926], ["F", "4c", 0.2519, 1.0655, 0.7492]], "relaxed_in": "r²SCAN+U (U = 1.4 eV on Ti)", "before_relaxation": {"source": "a guess, made by putting other elements into another crystal's structure, and relaxing or resizing it with learned potentials", "space_group": "C2", "cell": {"a": 9.425, "b": 5.446, "c": 9.404, "beta": 109.59}, "sites": [["Ti", "4c", 0.1095, 0, 0.8777], ["Ti", "4c", 0.1182, 0.4581, 0.365], ["O", "2a", 0, 0.9806, 0], ["O", "4c", 0.0006, 0.2341, 0.2522], ["F", "2b", 0, 0.4894, 0.5], ["F", "4c", 0.0007, 0.7318, 0.7476], ["F", "4c", 0.2481, 0.7312, 0.9965], ["F", "4c", 0.2475, 0.7356, 0.4962], ["F", "4c", 0.2498, 0.9838, 0.7513]]}}, "notes_on_the_results": {"notes": ["The lowest orders that were compared lie within 1 meV per magnetic atom of each other, so in this method the crystal would order only below about 10 K, if at all, unless other pairs of spins couple more strongly.", "The crystal's relaxation moved far from the starting structure.", "Through its 2 O and 4 F, Ti1 shares corners with 6 Ti (Ti–O/F–Ti 153 to 163°). Through its 1 O and 5 F, Ti2 shares corners with 6 Ti (Ti–O/F–Ti 152 to 174°).", "The magnetic order is undecided, since the lowest states are too close to rank with confidence.", "The gap depends on the order: in r²SCAN+U and on the same k-points, another state, with opposed spins and no net moment, has a gap that is 0.33 eV wider.", "Occupations of the d shells' natural orbitals, out of 1 for each spin, with U = 1.4 eV on Ti: Ti1, majority 0.58, 0.25, 0.21, 0.15, 0.11 and minority 0.24, 0.20, 0.14, 0.12, 0.10; Ti2, majority 0.28, 0.27, 0.21, 0.19, 0.13 and minority 0.28, 0.21, 0.19, 0.18, 0.11.", "The electrons with a U may settle in several states, and this is the lowest that a search found in this cell.", "The band gap is indirect, from the zone-boundary point k = (1, 0, 0) to Γ. Both edges of the gap belong to the majority spin. The least direct gap within one spin lies at the zone-boundary point k = (1, 0, 0). Here k is in the reciprocal axes of the conventional cell."]}, "run_times": {"relaxation_and_ground_state": ["The learned potential PET-MAD, first guess at the structure, which DFT may not use (16 atoms): 15 s on 4 vCPUs (AMD EPYC).", "r²SCAN+U single point, 4 runs (16 atoms): from 14 s (24 k-points, spin-polarised, light settings) to 60 s (50 k-points, spin-polarised) on 4 vCPUs, summing to 2.4 min.", "r²SCAN+U single point, 5 runs: from 21 s (16 atoms, 405 k-points) to 68 s (32 atoms, 50 k-points, spin-polarised, light settings) on 16 vCPUs (AMD EPYC), summing to 3.1 min.", "r²SCAN+U search for the lowest filling of the orbitals, 2 runs (16 atoms, 15 k-points, spin-polarised, light settings): 17 s to 1.7 min each on 4 vCPUs (AMD EPYC).", "r²SCAN+U relaxation, 3 runs (16 atoms): from 15 s (192 k-points, 2 steps) to 2.0 min (192 k-points, spin-polarised, 17 steps) on 16 vCPUs (AMD EPYC), summing to 2.6 min.", "r²SCAN+U single point, 13 runs (spin-polarised): from 16 s (16 atoms, 100 k-points, light settings) to 1.8 min (32 atoms, 54 k-points, light settings) on 16 vCPUs (AMD EPYC), summing to 9.6 min.", "r²SCAN+U single point (16 atoms, 24 k-points, spin-polarised, light settings): 22 s on 4 vCPUs (AMD EPYC).", "r²SCAN+U single point with band energies, 2 runs (16 atoms, 192 k-points, spin-polarised): 22 s (bands at 10 k-points) and 40 s (bands at 161 k-points) on 16 vCPUs (AMD EPYC).", "Together these used 4.7 vCPU-hours."]}}